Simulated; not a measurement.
{"reaction": "ReBr5 → ReBr4 + Br", "what": "Loss of Br from rhenium pentabromide as a radical, in the gas", "about": "Each species is calculated as one uncharged molecule in vacuum, in its lowest form found, whatever its form in a real solid, liquid or vapour. Molecules are chosen to fill series, and some have never been made.", "series": ["Loss of Br from MBr5 as a radical, in the gas", "Loss of X from ReX5 as a radical, in the gas", "Loss of Br from ReBrₙ as a radical, in the gas"], "method": {"program": "The DFT code, in Gaussian basis sets, with all electrons and scalar relativity (X2C).", "structures": "Shapes, conformers and spins were searched with the learned potential OrbMol-v2. The lowest few of each spin were then relaxed in PBE0-D3(BJ), which also gave the harmonic vibrations. That used x2c-TZVPPall on C and H, and the energies' basis on other atoms.", "energies": "Single points on those structures, each with a search for lower electronic states, in x2c-TZVPPall (quadruple zeta from K on) with added diffuse functions, and with no counterpoise correction. Open shells are unrestricted, and so is a singlet where that lowers it. Each species has the spin that is lowest in ωB97M-V, which is the main method. ωB97M(2) is a double hybrid. Its second-order term can fail badly for a partly filled d shell, above all in the first row.", "CCSD(T)": "On restricted Hartree–Fock orbitals, in x2c-TZVPPall, plus MP2's change on going to x2c-QZVPPall with added diffuse functions. Hf to Hg instead have cc-pwCVTZ-PP and cc-pwCVQZ-PP, with core potentials. The valence is correlated, with any shells just under it, and the rest is frozen. It isn't extrapolated to a complete basis.", "thermal_terms": "An ideal gas at 1 bar, of rigid rotors with PBE0-D3(BJ)'s unscaled harmonic vibrations. The entropy of modes under about 100 cm⁻¹ is damped by Grimme's formula. Only one conformer counts, so entropies and free energies of floppy molecules are rough. All the methods share these terms, and the spin–orbit shift.", "charges_and_bond_orders": "Intrinsic charges and spin populations come from the DFT code's own form of intrinsic atomic orbitals, and bond orders are Wiberg–Mayer indices in similar orbitals.", "spin_orbit_coupling": "Its shift is that of self-consistent two-component PBE0, in a triple-zeta basis with spin–orbit core potentials on heavy atoms. A light degenerate radical has its first-order lowering instead, and a free F, Cl or Br atom has its hydride's shift plus that lowering (an atom's from the DFT code's built-in PBE atom)."}, "check_against_measurements": "On 30 measured transition metals' bond enthalpies (nearly all to F, Cl or methyl, and none of them to Zr or Hf), ωB97M-V is off by a mean of 18 kJ/mol (4.8%), and passes the marks that were set beforehand. Its changes between like molecules are 23% off, and 47 of the 49 clear ones have the right sign. The other methods' mean errors are PBE0-D3(BJ) 3.7%, r²SCAN-D4 6.2%, ωB97M(2) 5.3%, CCSD(T) 3.8% on 25. CCSD(T)'s leaves out 1 case with a free Cu atom or opposed spins, withheld by a rule made after this check showed that such values can be far off.", "check_of_the_search": "Of 139 random reactions that were searched again, with 2.5 times the effort and other random starts, 0 of 263 species and 2 of 32 saddles came out over 4 kJ/mol lower. The largest fall in a barrier was 41 kJ/mol (13%). The reaction enthalpies moved by a mean of 0.1 kJ/mol (0.04%). That leaves out 1 whose repeat hadn't ended.", "doubts": ["Some of these results are doubtful; see the notes after them."], "products_less_reactants": {"enthalpy_at_298_K_kJ_per_mol": {"ωB97M-V": 173.3, "PBE0-D3(BJ)": 201.0, "r²SCAN-D4": 216.2, "ωB97M(2)": 206.9, "CCSD(T)": 195.3}, "agreement": "The 5 values agree on its sign. They span 43 kJ/mol, or 25% of ωB97M-V's.", "its_parts_kJ_per_mol": {"ωB97M-V electronic energy": 192.1, "spin–orbit shift": -17.1, "PBE0-D3(BJ) zero-point energy": -3.3, "heating to 298 K": 1.6}, "PBE0-D3(BJ)_entropy_at_298_K_J_per_mol_K": 147, "ωB97M-V_Gibbs_energy_at_1_bar_kJ_per_mol": {"298 K": 129, "500 K": 100, "700 K": 71}, "D3(BJ)_dispersion's_part_of_PBE0's_value_kJ_per_mol": 13.8}, "the_broken_bond_in_PBE0-D3(BJ)": {"ligand": "Br", "distances_Å": {"Re–Br": 2.449}, "bond_order": 0.81, "relaxed_force_constant_N_per_m": 176, "ligand's_intrinsic_charge_e": -0.32, "ligand's_Bader_charge_e": -0.4, "electronic_energy_to_part_the_unrelaxed_fragments_kJ_per_mol": 306, "their_relaxation_afterwards_kJ_per_mol": {"the rest": -86, "the ligand": 0}}, "ceilings_on_the_rate": {"method": "A rough ceiling, as no path was searched: the equilibrium constant, times the rate at which the two products would rejoin if every collision of hard spheres 5 Å across did so, and at most kT/h. A barrier to rejoining, a change of spin or the need to line up makes the real rate lower, perhaps by powers of ten. It's the forward rate alone, in the high-pressure limit, so a small molecule at a reactor's pressure can be far slower, and a surface far faster. The rates aren't checked against measurements, and an error of 10 kJ/mol changes one 8-fold at 300 °C. The methods share their entropies, whose error can be tenfold too, and isn't in the spread.", "200 °C": {"log10_of_the_rate_per_s": {"ωB97M-V": -1.8, "PBE0-D3(BJ)": -4.9, "r²SCAN-D4": -6.5, "ωB97M(2)": -5.5, "CCSD(T)": -4.2}, "spread_across_methods_in_powers_of_ten": 4.7, "in_ωB97M-V": {"set_by": "the products' parting", "ΔH_kJ_per_mol": 173, "log10_of_the_prefactor_of_exp(−ΔH/RT)_per_s": 17.3}}, "300 °C": {"log10_of_the_rate_per_s": {"ωB97M-V": 1.5, "PBE0-D3(BJ)": -1.0, "r²SCAN-D4": -2.4, "ωB97M(2)": -1.6, "CCSD(T)": -0.5}, "spread_across_methods_in_powers_of_ten": 3.9, "in_ωB97M-V": {"set_by": "the products' parting", "ΔH_kJ_per_mol": 172, "log10_of_the_prefactor_of_exp(−ΔH/RT)_per_s": 17.2}}, "400 °C": {"log10_of_the_rate_per_s": {"ωB97M-V": 3.8, "PBE0-D3(BJ)": 1.6, "r²SCAN-D4": 0.4, "ωB97M(2)": 1.2, "CCSD(T)": 2.1}, "spread_across_methods_in_powers_of_ten": 3.3, "in_ωB97M-V": {"set_by": "the products' parting", "ΔH_kJ_per_mol": 172, "log10_of_the_prefactor_of_exp(−ΔH/RT)_per_s": 17.1}}}, "species": [{"species": "ReBr5", "name": "rhenium pentabromide", "formula": "Br5Re", "spin": "triplet", "⟨S²⟩_in_ωB97M-V": 2.021, "spins_tried": ["singlet", "triplet"], "electronic_energies_of_other_low_spins_over_this_one_kJ_per_mol": {"broken-symmetry singlet (a mixture of spins, with ⟨S²⟩ = 1.01 in ωB97M-V)": {"ωB97M-V": 30.5, "PBE0-D3(BJ)": 28.4, "r²SCAN-D4": 26.5, "ωB97M(2)": 26.1}}, "starts_relaxed": {"by the learned potential": 34, "by DFT, until clearly higher": 11}, "in_PBE0-D3(BJ)": {"bonds_to_the_centre": [{"ligand": "Br", "count": 2, "distances_Å": {"Re–Br": 2.449}, "bond_order": 0.81, "relaxed_force_constant_N_per_m": 176, "ligand's_intrinsic_charge_e": -0.32}, {"ligand": "Br", "count": 3, "distances_Å": {"Re–Br": 2.35}, "bond_order": 1.03, "relaxed_force_constant_N_per_m": 243, "ligand's_intrinsic_charge_e": -0.12}], "angles_degrees": {"Br–Re–Br": [90, 120, 180]}, "centre's_charge_e": {"intrinsic": 1.0, "Bader": 1.59}, "centre's_intrinsic_spin_population": 1.62, "dipole_moment_D": 0.01, "highest_filled_level_eV": -7.5, "orbital_gap_eV": 2.93, "zero_point_energy_kJ_per_mol": 11.6, "entropy_at_298_K_J_per_mol_K": 452, "strongest_harmonic_infrared_bands_[cm⁻¹,km/mol]": [[111, 1], [249, 84], [296, 62]], "atoms_Å": "Re 0.000 0.000 0.000; Br -0.220 -1.288 -2.071; Br -1.875 -1.106 0.885; Br 2.151 -0.888 0.324; Br -0.275 1.995 -1.211; Br 0.217 1.287 2.072"}}, {"species": "ReBr4", "name": "rhenium tetrabromide", "formula": "Br4Re", "spin": "quartet", "⟨S²⟩_in_ωB97M-V": 3.772, "spins_tried": ["doublet", "quartet"], "electronic_energies_of_other_low_spins_over_this_one_kJ_per_mol": {"doublet": {"ωB97M-V": 19.8, "PBE0-D3(BJ)": 22.5, "r²SCAN-D4": 22.3, "ωB97M(2)": 9.4}}, "starts_relaxed": {"by the learned potential": 34, "by DFT, until clearly higher": 10}, "in_PBE0-D3(BJ)": {"bonds_to_the_centre": [{"ligand": "Br", "count": 4, "distances_Å": {"Re–Br": 2.37}, "bond_order": 0.99, "relaxed_force_constant_N_per_m": 228, "ligand's_intrinsic_charge_e": -0.24}], "angles_degrees": {"Br–Re–Br": [94, 118]}, "centre's_charge_e": {"intrinsic": 0.97, "Bader": 1.43}, "centre's_intrinsic_spin_population": 2.45, "dipole_moment_D": 0.0, "highest_filled_level_eV": -6.7, "orbital_gap_eV": 2.89, "zero_point_energy_kJ_per_mol": 8.3, "entropy_at_298_K_J_per_mol_K": 425, "strongest_harmonic_infrared_bands_[cm⁻¹,km/mol]": [[263, 59], [297, 44]], "atoms_Å": "Re 0.000 0.000 0.000; Br 0.483 -2.150 -0.872; Br -2.254 0.493 0.541; Br 0.970 1.139 -1.837; Br 0.802 0.518 2.169"}}, {"species": "Br", "name": "bromine atom", "formula": "Br", "smiles": "[Br]", "spin": "doublet", "⟨S²⟩_in_ωB97M-V": 0.752}], "notes_on_the_results": {"doubts": ["In ωB97M-V the doublet of ReBr4 is only 20 kJ/mol higher, which is too little to be sure of its spin."]}, "run_times": ["search over shapes, conformers and spins, with the learned potential OrbMol-v2, 2 runs (5 to 6 atoms): 28 to 34 s each on 4 vCPUs (AMD EPYC).", "PBE0-D3(BJ) relaxations and vibrations, in the DFT code, 2 runs (5 to 6 atoms): 9,789 to 16,468 s each on 8 vCPUs (AMD EPYC).", "single points in four functionals, with PBE0's charges and bond orders, in the DFT code, 4 runs (5 to 6 atoms): 297 to 941 s each on 8 vCPUs (AMD EPYC, Intel Xeon).", "PBE0-D3(BJ) relaxations and vibrations, in the DFT code (1 atoms): 7 s on 4 vCPUs (Intel Xeon).", "single points in four functionals, with PBE0's charges and bond orders, in the DFT code (1 atoms): 12 s on 4 vCPUs (Intel Xeon).", "PBE0 single points without and with spin–orbit coupling, in the DFT code (6 atoms): 228 s on 8 vCPUs (AMD EPYC).", "CCSD(T) in a triple-zeta basis, and MP2 in a quadruple-zeta one, in the DFT code (6 atoms): 161 s on one H200.", "PBE0 single points without and with spin–orbit coupling, in the DFT code, 2 runs (2 to 5 atoms): 3 to 223 s each on 4 vCPUs (AMD EPYC).", "CCSD(T) in a triple-zeta basis, and MP2 in a quadruple-zeta one, in the DFT code, in which at least one calculation stopped for want of memory (5 atoms): 516 s on 16 vCPUs (AMD EPYC).", "CCSD(T) in a triple-zeta basis, and MP2 in a quadruple-zeta one, in the DFT code (5 atoms): 660 s on 32 vCPUs (AMD EPYC).", "CCSD(T) in a triple-zeta basis, and MP2 in a quadruple-zeta one, in the DFT code (1 atoms): 4 s on 4 vCPUs (AMD EPYC).", "PBE0-D3(BJ) single points of the two unrelaxed fragments, in the DFT code (5 atoms): 90 s on 4 vCPUs (AMD EPYC)."]}